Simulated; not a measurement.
{"formula": "Ag2InSn2", "space_group": "P-1", "property": "Bader charges", "method": {"name": "r²SCAN, with Bader's analysis of the density", "program": "our DFT code", "known_error": "In our tests on over 100 crystals, our DFT code's and VASP's mean charges of an element differed by 0.01 e in the median, and by about 0.3 e at most, in perchlorates, where our DFT code's match a calculation with all the electrons."}, "notes": ["Sites are numbered by element in the order of the structure's list, and are given only where an element's atoms differ by 0.05 e or more.", "A Bader charge is not an oxidation state: in a salt it's usually smaller, and in an alloy it also counts how the atoms share the space.", "Our own script averages the atoms' charges, and gives any maximum of the density on a bond between two like atoms of a non-metal or metalloid to those atoms.", "Electrons between the atoms, as in an electride, count as an atom's unless the density has a maximum there.", "The values leave out spin–orbit coupling.", "The remaining notes are on the crystal's structure and ground state.", "r²SCAN puts grey tin, the reference for Sn, about 0.1 eV per atom too far below white tin, the metal (against the real difference in Mehl et al., arXiv:2010.07168). So a metal's formation energy can be about 0.1 eV too high for each Sn atom, as our fit to measured intermetallics also finds, with a wide scatter. That changes its energy above the hull only where elemental Sn is a competing phase."], "structure": {"cell": {"a": 4.966, "b": 7.447, "c": 7.718, "alpha": 66.83, "beta": 67.31, "gamma": 70.2}, "sites": [["Ag", "2i", 0.2458, 0.4176, 0.0756], ["Ag", "2i", 0.25, 0.0063, 0.3136], ["In", "2i", 0.3413, 0.7906, 0.6892], ["Sn", "2i", 0.171, 0.1687, 0.8986], ["Sn", "2i", 0.2474, 0.605, 0.3541]], "relaxed_in": "r²SCAN", "starting_structure": "a calculated one from the Alexandria database"}, "values": {"mean_charges_e": {"Ag": -0.25, "In": 0.36, "Sn": 0.07}, "charges_of_unlike_sites_e": {"Ag1": -0.2, "Ag2": -0.3, "Sn1": 0.1, "Sn2": 0.05}, "mean_basin_volumes_Å3": {"Ag": 21.0, "In": 22.6, "Sn": 26.8}}, "ground_state": {"method": "r²SCAN", "program": "our DFT code", "energy_above_hull_meV_per_atom": 127, "magnetic_order": "none"}, "run_times": {"this_property": ["Our DFT code, r²SCAN single point with Bader charges (10 atoms, 420 k-points): 31 s on 16 vCPUs (Intel Xeon)."]}}